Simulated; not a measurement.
{"formula": "ZnSiAs2", "space_group": "I-42d", "property": "point defect", "of": {"defect": "Al on Si's site"}, "method": {"name": "HSE06 supercell at one k-point, with the atoms held where r²SCAN left them after a search in PBEsol, and corrected for its size", "program": "VASP 6.6.1, with our DFT code for the band gap and the permittivities, and pydefect 0.10.1 for the correction", "known_error": "Only two deep acceptors' levels were checked, which were 0.06 and 0.13 eV deeper than measured."}, "notes": ["Charges from +1 to −1 were calculated, in a supercell of 48 atoms whose images lie 10.4 Å apart. There, at one mean-value k-point, away from Γ, VASP relaxed six defect structures with PBEsol, and then, with r²SCAN, the best at each charge that the defect held. A relaxation stops, often at its first step in the second functional, once it is predicted to gain under 4 meV more in the first or 8 meV in the second, and that gain is counted. One that runs out of steps may have up to 50 meV left. The size correction (after Kumagai and Oba) uses a static permittivity of 12.6.", "Only the nearest neighbours are listed, so longer bonds may be left out.", "A shallow level's depth isn't the hybrid's own, since the model takes its mass and permittivity from the study in r²SCAN.", "The remaining notes are on the crystal's structure and ground state.", "The gap in r²SCAN is typically 20 to 30% too narrow, by our tests."], "caution": "Some of these results are doubtful; see the notes after them.", "values": {"host_band_gap_eV": 1.77, "stable_charges": [0, -1], "transition_levels": [{"charges": "0/-1", "above_valence_band_eV": 0.03, "below_conduction_band_eV": 1.74, "kind": "shallow acceptor"}]}, "structure": {"cell": {"a": 5.606, "c": 10.926}, "sites": [["Zn", "4a", 0, 0, 0], ["Si", "4b", 0, 0, 0.5], ["As", "8d", 0.2628, 0.25, 0.125]], "relaxed_in": "r²SCAN", "starting_structure": "a calculated one from the Materials Project"}, "ground_state": {"method": "r²SCAN", "program": "our DFT code", "energy_above_hull_meV_per_atom": 0, "magnetic_order": "none"}, "notes_on_the_results": {"notes": ["VASP then ran HSE06 on two of the defect's structures and on the perfect cell, with the atoms held. Those are the states that were stable in r²SCAN or might become so, and the hybrid hasn't tested any other charge. The valence-band top is the perfect cell's highest level, moved by r²SCAN's step from its k-point to the true top, and the gap of 1.8 eV is HSE06's by our DFT code.", "As the Fermi level rises through the gap, the defect's charge goes from 0 to −1. (0/−1) is shallow: no deeper state of its hole was found, and a hydrogen-like model with a calculated band mass of 0.35 free-electron masses binds it by roughly 0.03 eV. No positive state was found to be stable in the gap.", "Counting from the valence-band top, the study from r²SCAN's energies, in the same gap, has (0/−1) shallow, about 0.03 eV from the valence-band top by a hydrogen-like model.", "At a charge of −1, it has 4 As at 2.42 Å, where Si had 4 As at 2.37 Å.", "In HSE06 some of the charge is in a band at a charge of 0, so that state is left out.", "These further numbers aren't settled. A state at a charge of 0 isn't counted, since some of the charge is in a band. If it is counted, then by HSE06's own states, at 0 and −1, (0/−1) lies 0.08 eV above the valence-band top. The energy of so spread a hole depends on the cell. At its one k-point, the perfect crystal's highest filled level lies 0.30 eV below the valence-band top, and the hole gains up to 0.13 eV by exchange with itself."]}, "run_times": {"this_property": ["Our DFT code, r²SCAN single point (8 atoms, 75 k-points): 4 s on 4 vCPUs (AMD EPYC).", "Our DFT code, HSE06 single point with band energies (8 atoms, 5×5×5 k-mesh, bands at 3 k-points): 44 s on 16 vCPUs (AMD EPYC).", "Our DFT code, r²SCAN single point with band energies (8 atoms, 5×5×5 k-mesh, bands at 4 k-points): 4 s on 4 vCPUs (AMD EPYC).", "Our DFT code, r²SCAN DFPT Γ-point phonons, permittivity and Born charges with their ground state (8 atoms, 147 k-points, 9×9×9 k-mesh for the density and further k-points of its own for the field's response): 49 s on 16 vCPUs (AMD EPYC).", "pydefect, finite-size charge corrections, 6 runs: 2 s each on 4 vCPUs (AMD EPYC), summing to 12 s.", "Its runs, timed or not, include those on the perfect crystal, and the semilocal search for the defect's structures."]}}